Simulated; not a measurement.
{"formula": "Si", "space_group": "Fd-3m", "property": "the electronic and static permittivities, Born charges and optical vibrations at Γ", "method": {"name": "the dielectric response, starting from the crystal as relaxed in PBEsol", "program": "our DFT code", "run_in": "PBEsol", "as_run": ["Our DFT code calculated the response to a field and the vibrations at Γ by perturbation theory in PBEsol, for the relaxed crystal. The k-mesh may be coarse for the vibrations. It wasn't refined further, since a small error in their forces would change the static permittivity by under 4%."], "by_quantity": ["birefringence: PBEsol, of the electrons alone, at long wavelengths; in size", "refractive index: PBEsol, of the electrons alone, at long wavelengths"], "in_general": "Perturbation theory gives the electronic permittivity and, except in most magnets, the Born charges. Where it can't take the ground state's functional, another stands in. Harmonic vibrations give the ions' part. Against measurements, r²SCAN's electronic permittivity was typically 5% off (HSE06's 2%), at worst 31% high or 66% low, and the top frequency 3%. Across 120 crystals, r²SCAN's static permittivity was typically 4% off below 20, and 21% above. Our DFT code gives the electrons' response and force constants. A repeat uses VASP. Our own scripts take slopes where runs give only forces or Berry phases, impose symmetry and sum rules, find the modes, and apply Gonze and Lee's formulas."}, "notes": ["The Born charges are zero by symmetry."], "caution": "Some of these results are doubtful; see the notes after them.", "structure": {"origin_choice": 2, "cell": {"a": 5.434}, "sites": [["Si", "8a", 0.125, 0.125, 0.125]], "relaxed_in": "PBEsol", "starting_structure": "a measured one from the Crystallography Open Database"}, "values": {"electronic_permittivity": 13.29, "static_permittivity": 13.3, "refractive_index": 3.646, "birefringence": 0, "lowest_optical_vibration_at_Γ_in_cm⁻¹": 509, "highest_vibration_at_Γ_without_the_longitudinal_shift_in_cm⁻¹": 509, "highest_vibration_at_Γ_with_the_longitudinal_shift_in_cm⁻¹": 509}, "notes_on_the_results": {"notes": ["Our DFT code calculated the response to a field and the vibrations at Γ by perturbation theory in PBEsol, for the relaxed crystal. The k-mesh may be coarse for the vibrations. It wasn't refined further, since a small error in their forces would change the static permittivity by under 4%.", "Electronic permittivity ε∞, with the ions held: 13.29. Well below the gap and above the vibrations, the mean gives a refractive index of 3.646.", "No vibration is polar, so the static permittivity is the same.", "Optical vibrations at Γ in cm⁻¹: 509 (×3)."]}, "run_times": {"this_calculation": ["Our DFT code, PBEsol DFPT Γ-point phonons, permittivity and Born charges with their ground state (2 atoms, 7×7×7 k-mesh, 8×8×8 k-mesh for the field's response in a reduced basis): 4 s on 4 vCPUs (Intel Xeon)."]}}